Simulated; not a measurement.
{"formula": "Ba3Cr2O8", "space_group": "R-3m", "property": "the electronic and static permittivities, Born charges and optical vibrations at Γ", "method": {"name": "the dielectric response, starting from the crystal as relaxed in r²SCAN0", "program": "our DFT code", "run_in": "r²SCAN+U, with HSE06's ε∞", "as_run": ["A magnet's response isn't set up here in r²SCAN0, and r²SCAN gave no gap of 0.3 eV or more, so the crystal was relaxed again in r²SCAN+U, with a U of 1 eV on Cr. Its cell is then 1.4% larger, and its gap on the k-mesh is 0.44 eV."], "in_general": "Perturbation theory gives the electronic permittivity and, except in most magnets, the Born charges. Where it can't take the ground state's functional, another stands in. Harmonic vibrations give the ions' part. Against measurements, r²SCAN's electronic permittivity was typically 5% off (HSE06's 2%), at worst 31% high or 66% low, and the top frequency 3%. Across 120 crystals, r²SCAN's static permittivity was typically 4% off below 20, and 21% above. Our DFT code gives the electrons' response and force constants. A repeat uses VASP. Our own scripts take slopes where runs give only forces or Berry phases, impose symmetry and sum rules, find the modes, and apply Gonze and Lee's formulas.", "caveats": ["Our DFT code calculated the vibrations at Γ and the Born charges in r²SCAN+U, from the forces and the Berry phases with atoms moved, for the relaxed crystal, in its magnetic order and averaged over that order's domains. Perturbation theory here doesn't take that functional with spin, so the electronic permittivity is HSE06's, on the same structure. In our tests HSE06's electronic permittivity was 5% below the measured one in MnO, and 7 to 25% below PBEsol+U's in four oxides."]}, "notes": ["Our DFT code calculated the vibrations at Γ and the Born charges in r²SCAN+U, from the forces and the Berry phases with atoms moved, for the relaxed crystal, in its magnetic order and averaged over that order's domains. Perturbation theory here doesn't take that functional with spin, so the electronic permittivity is HSE06's, on the same structure. In our tests HSE06's electronic permittivity was 5% below the measured one in MnO, and 7 to 25% below PBEsol+U's in four oxides."], "structure": {"cell": {"a": 5.725, "c": 21.261}, "sites": [["Ba", "3a", 0, 0, 0], ["Ba", "6c", 0, 0, 0.2058], ["Cr", "6c", 0, 0, 0.407], ["O", "6c", 0, 0, 0.3289], ["O", "18h", 0.1596, 0.8404, 0.5659]], "relaxed_in": "r²SCAN0", "starting_structure": "a measured one from the Crystallography Open Database"}, "values": {"electronic_permittivity": "3.71 (in HSE06, on the structure from r²SCAN+U)", "static_permittivity": 26.4, "refractive_index": "1.927 (in HSE06, on the structure from r²SCAN+U)", "birefringence": "0.009 (in HSE06, on the structure from r²SCAN+U)", "lowest_optical_vibration_at_Γ_in_cm⁻¹": "36 (in r²SCAN+U)", "highest_vibration_at_Γ_without_the_longitudinal_shift_in_cm⁻¹": "852 (in r²SCAN+U)", "highest_vibration_at_Γ_with_the_longitudinal_shift_in_cm⁻¹": 916}, "notes_on_the_results": {"notes": ["A magnet's response isn't set up here in r²SCAN0, and r²SCAN gave no gap of 0.3 eV or more, so the crystal was relaxed again in r²SCAN+U, with a U of 1 eV on Cr. Its cell is then 1.4% larger, and its gap on the k-mesh is 0.44 eV.", "Electronic permittivity ε∞, with the ions held: 3.70 in the plane of a and b and 3.73 along c, with a mean of 3.71. Well below the gap and above the vibrations, the mean gives a refractive index of 1.927, and the birefringence is 0.009, with the higher index for a field along c.", "Born charges in e, as means over directions: Ba1 +2.72 (principal values +2.32, +2.92 and +2.92), Ba2 +3.09 (principal values +2.86, +2.86 and +3.55), Cr +3.51, O1 −1.86 (principal values −3.39, −1.09 and −1.09), O2 −2.03 (principal values −3.34, −1.40 and −1.37).", "Static permittivity, with the ions free and the cell held: 34.1 in the plane of a and b and 11.2 along c, with a mean of 26.4. Of the 22.7 that the ions add to the mean, 13.1 comes from the vibration at 36 cm⁻¹ (kinetic energy 62% Ba and 35% O) and 5.19 from that at 103 cm⁻¹ (56% Ba, 33% O and 11% Cr). The polar vibrations' mean frequency, weighted by what each adds and taken over inverse squares, is 46 cm⁻¹.", "Optical vibrations at Γ, without the longitudinal shift, run from 36 to 852 cm⁻¹, and number 36. The lowest one's kinetic energy is 62% Ba and 35% O, and the highest one's 94% O. With the field that a long polar wave brings, the highest frequency in any direction is 916 cm⁻¹, and that vibration's kinetic energy is 74% O and 26% Cr.", "A comparison in PBEsol, with a U of 2.8 eV on Cr, on the crystal relaxed again, gave no result. One of its runs stopped before its end."]}, "run_times": {"this_calculation": ["Our DFT code, r²SCAN single point, 2 runs (26 atoms, spin-polarised): 16 s (32 k-points) and 33 s (120 k-points) on 16 vCPUs (AMD EPYC).", "Our DFT code, r²SCAN relaxation, 2 runs (26 atoms, spin-polarised): 1.9 min (50 k-points, 12 steps) and 1.9 min (120 k-points, 2 steps) on 16 vCPUs.", "Our DFT code, r²SCAN+U single point, 3 runs (26 atoms, spin-polarised): from 15 s to 48 s (both of those: 32 k-points) on 16 vCPUs, summing to 1.8 min.", "Our DFT code, r²SCAN+U search for the lowest filling of the orbitals (26 atoms, 9 k-points, spin-polarised, light settings): 2.7 min on 4 vCPUs (AMD EPYC).", "Our DFT code, r²SCAN+U relaxation, 2 runs (26 atoms, spin-polarised): 99 s (120 k-points, 2 steps) and 3.2 min (50 k-points, 14 steps) on 16 vCPUs (AMD EPYC).", "Our DFT code, r²SCAN+U single point with band energies, 2 runs (26 atoms, 120 k-points, spin-polarised): 59 s (bands at 102 k-points) and 1.7 min (bands at 20 k-points) on 16 vCPUs.", "Our DFT code, r²SCAN+U finite-difference Γ-point phonons with their ground state, 2 runs (26 atoms, spin-polarised): 62 min (120 k-points) and 3.9 h (405 k-points) on 16 vCPUs (AMD EPYC).", "Our DFT code, r²SCAN+U single point with Berry-phase polarisation, 25 runs (26 atoms, 147 k-points, spin-polarised): 3.1 to 16 min each on 16 vCPUs, summing to 2.4 h.", "Our DFT code, HSE06 single point (26 atoms, 24 k-points, spin-polarised): 20 min on 16 vCPUs (Intel Xeon).", "Our DFT code, HSE06 DFPT permittivity and Born charges with their ground state (26 atoms, 24 k-points, spin-polarised): 55 min on 32 vCPUs (AMD EPYC).", "Our DFT code, PBEsol+U single point, 2 runs (26 atoms, 32 k-points, spin-polarised): 40 to 49 s each on 4 vCPUs (AMD EPYC).", "Our DFT code, PBEsol+U single point (26 atoms, 120 k-points, spin-polarised): 24 s on 16 vCPUs (AMD EPYC).", "Our DFT code, PBEsol+U search for the lowest filling of the orbitals (26 atoms, 9 k-points, spin-polarised, light settings): 2.1 min on 4 vCPUs (AMD EPYC).", "Our DFT code, PBEsol+U relaxation, 2 runs (26 atoms, spin-polarised): 1.9 min (50 k-points, 10 steps) and 2.0 min (120 k-points, 2 steps) on 16 vCPUs.", "Our DFT code, PBEsol+U single point with band energies, 2 runs (26 atoms, 120 k-points, spin-polarised): 28 s (bands at 20 k-points) and 41 s (bands at 102 k-points) on 16 vCPUs (AMD EPYC).", "Our DFT code, PBEsol+U DFPT Γ-point phonons, permittivity and Born charges with their ground state, unfinished (26 atoms, 120 k-points, spin-polarised): 5.0 h on 16 vCPUs (Intel Xeon).", "Together these used 237 vCPU-hours."]}}